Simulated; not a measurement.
{"formula": "Au3Bi2Sb2", "space_group": "C2/m", "property": "optical response and colour of a metal", "method": {"name": "r²SCAN+rVV10", "program": "dft", "known_error": "In our tests on 21 metals, its reflectance near 633 nm missed the measured one by 4 percentage points in the median, but by 19 to 28 in copper, TiN and AuAl₂, and in an earlier test by 38 in VN."}, "notes": ["The spectrum is that of independent particles, without local fields or spin–orbit coupling. The free electrons' damping isn't calculated, but taken as 0.1 eV. The transitions between bands are smeared by 0.1 eV, and their lifetimes, which would smooth peaks and dips, are left out.", "A reflectance is a flat surface's at normal incidence, and the colour is that of its mirror reflection in daylight. They and ε are means over polarisations. The film is free-standing and has that mean ε, and the sunlight is AM1.5G. The sphere is far smaller than the wavelength, and a value for a range is a mean over photon energy.", "r²SCAN+rVV10 puts the filled d bands of Au too high, so any transitions from them begin too low, in a true metal by some tenths of an eV.", "The lowest plasmon is taken as the first energy at which ε₁ rises through zero with an ε₂ under 2, or under 5 if that zero is sharp. The strongest peak of energy loss can lie far higher. Over 8 eV ε₁ often grazes zero, so the plasmon can be many eV wide, and another zero could have counted. Its energy hasn't been tested against measurement."], "values": {"unscreened_plasma_energy_of_free_electrons_eV": 5.89, "least_unscreened_plasma_energy_over_polarisations_eV": 4.41, "polarisation_of_plasmon_and_onset": "in the direction in which the crystal conducts best", "lowest_plasmon_eV": 10.58, "interband_onset_eV": null, "reflectance_percent": {"450 nm": 64, "550 nm": 67, "633 nm": 68, "650 nm": 69}, "permittivity_at_633_nm": {"ε1": -13, "ε2": 20}, "interband_ε2": {"0.5 eV": 102, "0.75 eV": 71, "1 eV": 45, "1.25 eV": 35, "1.5 eV": 29, "2 eV": 20, "3 eV": 12, "5 eV": 5.2}, "plasmonic_quality_−ε1/ε2_at_633_nm": 0.62, "colour_CIELAB": {"L*": 85, "a*": 0, "b*": 2, "C*": 2}, "sunlight_absorbed_by_an_opaque_piece_percent": 28, "daylight_through_a_10_nm_film_percent": 21, "width_of_hyperbolic_range_eV": 0.0, "absorption_of_a_small_sphere_in_water_um2_per_um3": {"400 to 700 nm": 14, "700 to 1350 nm": 3.2}, "mean_interband_ε2_from_800_to_2500_nm": 52}, "structure": {"cell": {"a": 13.674, "b": 4.351, "c": 6.075, "beta": 91.13}, "sites": [["Au", "2a", 0, 0, 0], ["Au", "4i", 0.1764, 0, 0.7427], ["Bi", "4i", 0.1913, 0, 0.2587], ["Sb", "4i", 0.454, 0, 0.2794]], "relaxed_in": "r²SCAN+rVV10", "starting_structure": "a calculated one from the Alexandria database"}, "ground_state": {"method": "r²SCAN+rVV10", "program": "dft", "energy_above_hull_meV_per_atom": 46, "magnetic_order": "none"}, "notes_on_the_results": {"notes": ["The free electrons' plasma energy is 5.89 eV (7.1 nearly perpendicular to the ab plane, 5.9 along b and 4.4 at 4° from a). The plasmon is given for light polarised in the direction in which the crystal conducts best. With the transitions between bands, the lowest plasmon lies at 10.58 eV, where that polarisation's ε₁ rises through zero and ε₂, with the free electrons' part, is 1.4.", "For light polarised in the direction in which the crystal conducts best, the ε₂ of the transitions between bands is already over 1 at 0.3 eV, the lowest energy that is looked at, so no onset is given. A clear window, in which it stays under 1 just above the plasmon, is looked for only where the plasmon lies under 5 eV.", "At 633 nm, depending on the polarisation, the reflectance runs from 65 to 74%, a contrast of 8 points by the unrounded values.", "The absorption of a small sphere of it in water has no strong, clear peak between 0.5 and 5 eV, but rises to 104 μm² per μm³ by 5 eV. The sphere's plasmon needs ε₁ near −3.5 and a small ε₂."]}, "run_times": {"this_property": ["r²SCAN+rVV10 single point with independent-particle optics (7 atoms, 320 k-points, 80-point k-mesh for the optics, 112 bands, k·p interpolation between the k-points): 51 s on 16 vCPUs (Intel Xeon)."]}}